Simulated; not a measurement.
{"formula": "MgCdSnO4", "space_group": "Imma", "property": "orbital make-up of the electronic states", "method": {"name": "r²SCAN, with Löwdin's projections of the states", "program": "our DFT code", "known_error": "In our tests on 61 crystals, our DFT code and VASP agreed within 0.05 eV on a centre and 1 point on a share nine times in ten, but another choice of orbitals often changes a share by 10 to 60% of itself, and typically moves a centre by 0.1 eV, or by 0.3 for an early metal's d and 0.7 for a metal's p."}, "notes": ["Our DFT code projects the states on free atoms' orbitals, made orthogonal by Löwdin's method, and our own script averages over energy, so counts and shares are approximate.", "A shell's centre is the mean energy of the middle 80% of its filled states, over all its element's atoms, and its marks are the means around their 10% and 90% points. Its count includes its share of the bonds, so a formally empty shell has one too.", "What a shell has below the lowest energy that is counted, as in the 2s bands of N, O and F, is left out, so its count can be short.", "In our tests against measurement (in arXiv:1505.05245 and arXiv:2007.11150), r²SCAN put the d states of Zn and Cd 1.6 to 3.2 eV too high.", "Energies are from the valence-band top, and states are counted down to −12 eV, or −17 for Cd 4d and Sn 5s. A shell may have gaps between its marks, so its centre is a mean and needn't be a level. Weight in a distant band can pull a mark far out, and the centre too.", "The shares of the highest filled and the lowest empty state are means over any states that are degenerate with them. Those within 0.3 eV can differ, since a flatter band nearby can outweigh that state.", "These states are calculated without spin–orbit coupling, which would split Sn 5p.", "The remaining notes are on the crystal's structure and ground state.", "The gap of an oxide of Zn, Cd, In or tetravalent Sn in r²SCAN is often half the real one."], "caution": "Some of these results are doubtful; see the notes after them.", "structure": {"cell": {"a": 6.232, "b": 6.388, "c": 8.918}, "sites": [["Mg", "4c", 0.25, 0.25, 0.25], ["Cd", "4e", 0, 0.25, 0.6409], ["Sn", "4a", 0, 0, 0], ["O", "8h", 0, 0.0324, 0.227], ["O", "8i", 0.2204, 0.25, 0.0088]], "relaxed_in": "r²SCAN", "starting_structure": "a guess, made by putting other elements into another crystal's structure, and relaxing or resizing it with learned potentials"}, "values": {"filled_shells": {"Cd 4d": {"electrons_per_atom": 9.9, "centre_eV": -5.98, "lower_mark_eV": -6.5, "upper_mark_eV": -3.9}, "Sn 5s": {"electrons_per_atom": 0.7, "centre_eV": -5.92, "lower_mark_eV": -8.3, "upper_mark_eV": -4.4}, "Sn 5p": {"electrons_per_atom": 0.9, "centre_eV": -3.33, "lower_mark_eV": -5.2, "upper_mark_eV": -2.0}, "O 2p": {"electrons_per_atom": 5.2, "centre_eV": -1.86, "lower_mark_eV": -4.9, "upper_mark_eV": -0.3}}, "shares_within_0.3_eV_of_the_valence_band_top_percent": {"O 2p": 92, "Cd 4d": 6, "the rest": 2}, "shares_within_0.3_eV_of_the_conduction_band_bottom_percent": {"Sn 5s": 17, "O 2p": 13, "the rest": 70}, "shares_of_the_highest_filled_state_percent": {"O 2p": 91, "Cd 4d": 7, "the rest": 2}, "shares_of_the_lowest_empty_state_percent": {"Sn 5s": 17, "O 2p": 8, "the rest": 75}}, "ground_state": {"method": "r²SCAN", "program": "our DFT code", "energy_above_hull_meV_per_atom": 0, "magnetic_order": "none"}, "notes_on_the_results": {"notes": ["The rest of the states lies in shells that aren't named, such as most elements' outer s, or in no orbital, as between the atoms. At the conduction-band bottom it is so large that the named shells are a poor description. Most metals' empty p shells aren't projected on, so their neighbours' counts and shares take in part of that weight."]}, "run_times": {"this_property": ["Our DFT code, r²SCAN single point with density of states (14 atoms, 5×5×5 k-mesh, 11×11×11 k-mesh for the density of states): 11 s on 16 vCPUs (AMD EPYC)."]}}